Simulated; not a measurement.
{"series": "Knocking atoms off bare amorphous HfO₂, then modified (added HCl: 1 in the cell, or 0.8 per nm²), along the normal", "what_changes": "the kicked atoms", "about": "These values are gathered from the members' own records, and the series may have further members that aren't given here. A pair of members is compared in the methods that have both. The methods disagree on it if two put it in opposite orders, each by more than any stated margin, and it's otherwise too close to tell if one is within that margin. Signs are counted likewise. A percentage is null where the mean size is within the margin. Agreement between methods doesn't show that they're right.", "quantities": [{"quantity": "the least kick that takes it off, in eV", "methods_and_checks": ["Molecular dynamics in r²SCAN in VASP, on few k-points, with each threshold found to within 3%. Where surfaces are compared, each has one site, chosen for its few bonds to the host, and beside a foreign atom if any is. It needn't be the easiest site. A group's atoms all get the same velocity, and the threshold for a recoil of just one of them could be quite different. A sample was searched again in other functionals. Three thresholds in r²SCAN were checked against electron-beam damage. A threshold's largest part is the energy to free an atom, which was checked by 24 elements' cohesive energies, without zero-point or spin–orbit terms. In r²SCAN those are a mean of 0.36 eV (6%) off, and the differences between elements 0.51 eV (25%), of which 94% have the right sign. The three thresholds meet the marks that were set beforehand, and those differences miss theirs, of 20%. Neither check has a surface of this sort, so it's unchecked."], "members": [{"member": "Cl from atom 93, with 1 bond to Hf", "note": "Its own record lists doubts.", "r²SCAN": 6.07}, {"member": "HfCl from atom 92, with 5 bonds to O", "note": "HfClO₂ leaves. Its own record lists doubts.", "r²SCAN": 24.7}]}, {"quantity": "the frozen removal energy, in eV", "methods_and_checks": ["In VASP, on few k-points. The energy to take the kicked atoms far away with every atom frozen, theirs and the slab's, as single points on the r²SCAN structure. The slab and the free atoms are each neutral, and each the lowest that a few starting spins led to. The other methods start from r²SCAN's electronic states, and only rVV10 has long-range dispersion. Nothing relaxes, so it's more than a desorption energy. It can't be measured."], "members": [{"member": "Cl from atom 93, with 1 bond to Hf", "note": "Its own record lists doubts.", "r²SCAN": 5.5, "r²SCAN+rVV10": 5.59, "PBEsol": 5.64, "RPBE": 5.15, "HSE06": 5.42}, {"member": "HfCl from atom 92, with 5 bonds to O", "note": "Its own record lists doubts.", "r²SCAN": 19.6, "r²SCAN+rVV10": 20.0, "PBEsol": 19.33, "RPBE": 17.3, "HSE06": 19.62}], "agreement": {"margin": 0.1, "all methods": {"on_each_member's_sign": {"agree": 2, "disagree": 0}, "on_each_pair's_order": {"agree": 1, "disagree": 0}}, "r²SCAN+rVV10 against r²SCAN": {"on_each_member's_sign": {"agree": 2, "disagree": 0}, "on_each_pair's_order": {"agree": 1, "disagree": 0}, "mean_difference": 0.245, "mean_absolute_difference_as_percent_of_the_mean_size": 2.0, "mean_absolute_difference_in_changes_between_members_as_percent_of_their_mean_size": 2.2}, "PBEsol against r²SCAN": {"on_each_member's_sign": {"agree": 2, "disagree": 0}, "on_each_pair's_order": {"agree": 1, "disagree": 0}, "mean_difference": -0.065, "mean_absolute_difference_as_percent_of_the_mean_size": 1.6, "mean_absolute_difference_in_changes_between_members_as_percent_of_their_mean_size": 2.9}, "RPBE against r²SCAN": {"on_each_member's_sign": {"agree": 2, "disagree": 0}, "on_each_pair's_order": {"agree": 1, "disagree": 0}, "mean_difference": -1.33, "mean_absolute_difference_as_percent_of_the_mean_size": 10.6, "mean_absolute_difference_in_changes_between_members_as_percent_of_their_mean_size": 13.8}, "HSE06 against r²SCAN": {"on_each_member's_sign": {"agree": 2, "disagree": 0}, "on_each_pair's_order": {"agree": 1, "disagree": 0}, "mean_difference": -0.03, "mean_absolute_difference_as_percent_of_the_mean_size": 0.4, "mean_absolute_difference_in_changes_between_members_as_percent_of_their_mean_size": 0.7}}}]}